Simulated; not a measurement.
{"formula": "SrMo6S8", "space_group": "R-3", "property": "phonon-limited electrical resistivity", "method": {"name": "An attempt at harmonic phonons and their coupling to each spin's electrons by linear response in PBEsol, without spin–orbit coupling", "program": "dft", "known_error": "It leaves out magnons and disorder of the spins, and in our tests it gave 0.24 to 0.79 times the measured resistivities of seven magnets that are ordered at 300 K, and Fe's current a polarisation of 21%, against 77% measured in a film (arXiv:2412.20531)."}, "notes": ["It's in PBEsol since we don't run r²SCAN's linear response on magnets."], "caution": "The crystal's structure or ground state is in some doubt; see the notes after the results.", "structure": {"cell": {"a": 9.314, "c": 11.624}, "sites": [["Sr", "3a", 0, 0, 0], ["Mo", "18f", 0.0134, 0.1704, 0.4053], ["S", "6c", 0, 0, 0.2467], ["S", "18f", 0.0115, 0.3768, 0.2517]], "relaxed_in": "r²SCAN", "starting_structure": "a measured one from the Crystallography Open Database"}, "values": {"resistivity_300K_microohm_cm": null}, "ground_state": {"method": "r²SCAN", "program": "dft", "energy_above_hull_meV_per_atom": 0, "magnetic_order": "ferromagnetic", "kind_of_order_is_decided_in_this_method": false}, "notes_on_the_results": {"notes": ["No value is given. PBEsol loses its moments, so the response would be of another state than the ground state's. Either state may be the real one.", "The remaining notes are on the crystal's structure and ground state.", "The magnetic order is undecided, since a rougher run with opposed spins, which are slight within the atomic spheres, ended near or below parallel spins and wasn't followed up. DFT often gives a metal weak moments that the real one lacks, so this one's may not be real.", "The ground state's Fermi level lies about 0.4 eV below a gap of about 1.2 eV, with 2 holes between them for every 15 atoms."]}, "run_times": {"this_property": ["PBEsol single point (15 atoms, 32 k-points, spin-polarised): 8 s on 4 vCPUs (AMD EPYC).", "PBEsol single point, 2 runs (15 atoms, 432 k-points): 10 s and 15 s (spin-polarised) on 16 vCPUs (AMD EPYC).", "PBEsol relaxation (15 atoms, 128 k-points, 6 steps): 11 s on 16 vCPUs (AMD EPYC).", "Together these used 10 vCPU-minutes."]}}